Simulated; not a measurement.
{"formula": "NaCuNiF6", "space_group": "P-31c", "property": "altermagnetism and spin splitting", "method": {"name": "r²SCAN+U (U = 3 eV on Cu and 2.4 eV on Ni)", "program": "dft", "known_error": "Its classing of a given order agreed with a second analysis for all 137 antiferromagnets in our tests, so it is as sure as the calculated order and structure."}, "notes": ["These values belong to the calculated collinear order, which may well not be the real one, and another order would have others.", "In the calculated order, spins are parallel out to 2.95 Å, and opposed in all of the Cu–Ni pairs at 4.87 Å and in none of the Cu–Cu pairs at 5.11 Å. The real crystal's pattern can be another.", "The remaining notes are on the crystal's structure and ground state.", "In our tests on five chlorides and bromides, the gap in r²SCAN with a U was up to 1.5 eV too narrow. We have tested no fluoride, whose gap may be several eV too narrow.", "r²SCAN+U can choose the wrong magnetic order, or give one to a crystal that really has none.", "Where Cu is beyond divalent, the gap and the moments can be false: r²SCAN with a U gave both to LaCuO₃, whose films are paramagnetic metals (Wang et al., arXiv:2504.07369, 2025)."], "caution": "The crystal's structure or ground state is in some doubt; see the notes after the results.", "structure": {"cell": {"a": 5.111, "c": 9.74}, "sites": [["Na", "2b", 0, 0, 0], ["Cu", "2c", "1/3", "2/3", 0.25], ["Ni", "2d", "2/3", "1/3", 0.25], ["F", "12i", 0.0161, 0.3677, 0.1421]], "relaxed_in": "r²SCAN+U (U = 3 eV on Cu and 2.4 eV on Ni)", "starting_structure": "a calculated one from the Alexandria database"}, "values": {"is_altermagnet": false, "largest_spin_moment_within_a_sphere_μB": 1.77}, "ground_state": {"method": "r²SCAN+U", "program": "dft", "energy_above_hull_meV_per_atom": 0, "magnetic_order": "antiferromagnetic", "kind_of_order_is_decided_in_this_method": false}, "notes_on_the_results": {"notes": ["It isn't an altermagnet, since an inversion takes one spin's atoms to the other's, which makes the two spins' bands the same at every k-point. None of the orders that were searched is one.", "The remaining notes are on the crystal's structure and ground state.", "The magnetic order is undecided, since the lowest states are too close to rank with confidence."]}}